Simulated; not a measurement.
{"formula": "RbNaBi2O4", "space_group": "C2", "property": "spin–orbit splittings at the band edges", "method": {"name": "r²SCAN with spin–orbit coupling", "program": "dft", "known_error": "In our tests on 11 semiconductors with no atom heavier than tellurium, r²SCAN's split-off energies were typically 5% under the measured ones (in Carrier and Wei, arXiv:cond-mat/0403409), while its gaps are usually too narrow, and its spin splittings have had only one test against measurement (Sakano et al., arXiv:1205.3005)."}, "notes": ["The bands, and so the gap, were made self-consistent with spin–orbit coupling, with no atom moved.", "Coordinates of k are in the reciprocal axes of the conventional cell.", "The remaining notes are on the crystal's structure and ground state.", "With spin–orbit coupling a gap in r²SCAN is usually too narrow, so it needn't be nearer the real one than the gap without."], "structure": {"cell": {"a": 7.676, "b": 9.045, "c": 5.858, "beta": 127.29}, "sites": [["Rb", "2a", 0, 0, 0], ["Na", "2b", 0, 0.2277, 0.5], ["Bi", "2a", 0, 0.567, 0], ["Bi", "2b", 0, 0.7606, 0.5], ["O", "4c", 0.2049, 0.6216, 0.477], ["O", "4c", 0.2066, 0.7138, 0.9914]], "relaxed_in": "r²SCAN", "starting_structure": "a calculated one from the Open Quantum Materials Database"}, "values": {"r²SCAN_gap_without_the_coupling_eV": 2.47, "r²SCAN_gap_with_the_coupling_eV": 2.35, "valence_top_at": "zone-boundary point k = (0, 1, 0)", "conduction_bottom_at": "near k = (0.08, 1, 0.08)", "valence_spin_splitting_meV": 0, "valence_spin_splitting_coefficient_α_eV_Å": 0.06, "conduction_spin_splitting_meV": 97}, "ground_state": {"method": "r²SCAN", "program": "dft", "energy_above_hull_meV_per_atom": 40, "magnetic_order": "none"}, "notes_on_the_results": {"notes": ["Without the coupling, neither edge is a threefold level that lies clear of the other bands, so no split-off energy is given.", "Spins at the valence edge: the band's two branches lie within 1 meV of each other. Near the zone-boundary point k = (0, 1, 0) they part by 2αk, with a linear coefficient α of 0.06 eV Å along [3 0 −2], under 0.05 roughly along [2 0 3], and next to nothing at right angles to both. The spins mix Rashba's pattern with a radial one. Their component along any one axis makes up at most 77% of their squared length, with each direction of k weighted by its splitting squared. Rashba's pattern makes up 84% of the spins' squared length, with the same weights.", "Spins at the conduction edge: the band's two branches lie 97 meV apart. The edge lies 0.178 Å⁻¹ from the zone-boundary point k = (0, 1, 0), where time reversal makes them meet, and 87 meV lower than the band there. The mean of the two branches is lower at the edge too, and without the coupling the edge already lies 0.19 Å⁻¹ from that point. So it has been moved by something besides the splitting, and no linear coefficient describes it. Close to that point the band's branches part by 2αk, with α of 0.42 eV Å roughly along [1 0 2], 0.10 along [0 1 0], and 0.05 at right angles to both, which doesn't count as the edge's.", "The remaining notes are on the crystal's structure and ground state.", "Without spin–orbit coupling, a wide gap in r²SCAN of an oxide of Bi is typically within about 10% of the measured edge of absorption."]}, "run_times": {"this_property": ["r²SCAN+SOC single point with band energies (8 atoms, 60 k-points, with a search for the band edges over many further k-points): 38 s on 16 vCPUs (Intel Xeon)."]}}